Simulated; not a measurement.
{"formula": "Pr2ZrS5", "space_group": "Pnma", "property": "band gap under pressure", "method": {"name": "r²SCAN, from cells of slightly less and more volume with the shape and atoms relaxed, at 0 K", "program": "our DFT code", "known_error": "In our tests of r²SCAN on nine mostly stiff crystals without moments, the gap's dE/d ln V was on average 1.0 eV from the measured one and its dE/dP 7 meV per GPa, though a soft crystal's error per GPa can be many times that; none of those tests used our PAW files with 4f in the core."}, "notes": ["With 4f held in the core, the band edges are those of the other electrons, and the real crystal may have a 4f level between them.", "The remaining notes are on the crystal's structure and ground state.", "Pr is calculated as trivalent, with its 4f electrons held in the core, so their moment and levels are left out. Its PAW file is pslibrary's, regenerated with an added f projector that was set by agreement with VASP.", "The gap in r²SCAN is typically 20 to 30% too narrow, by our tests."], "caution": "Some of these results are doubtful; see the notes after them.", "structure": {"cell": {"a": 11.704, "b": 8.072, "c": 7.43}, "sites": [["Pr", "8d", 0.1754, 0.0007, 0.0382], ["Zr", "4c", 0.4919, 0.25, 0.0742], ["S", "4c", 0.2058, 0.25, 0.3248], ["S", "4c", 0.3153, 0.25, 0.8457], ["S", "4c", 0.4955, 0.25, 0.4424], ["S", "8d", 0.0836, 0.0348, 0.6661]], "relaxed_in": "r²SCAN", "starting_structure": "a calculated one from the Materials Project"}, "values": {"gap_slope_with_pressure_meV_per_GPa": -10.0, "gap_slope_with_log_volume_eV": 0.79, "least_direct_gap_slope_with_log_volume_eV": 0.79, "hydrostatic_bulk_modulus_GPa": 79.2}, "ground_state": {"method": "r²SCAN", "program": "our DFT code", "energy_above_hull_meV_per_atom": 0, "band_gap_eV": 1.36, "magnetic_order_without_4f_moments": "none"}, "notes_on_the_results": {"notes": ["With 2% less and more volume (steps of 0.02 in ln V), and the shape and atoms relaxed, the pressure changes by +1.63 and −1.54 GPa, which is a bulk modulus of 79.2 GPa. Each 1% of volume changes a by 0.52%, b by 0.10% and c by 0.38%.", "The r²SCAN gap changes by −16 meV when squeezed and by +16 meV when stretched, so dE/d ln V is 0.79 eV and dE/dP is −10.0 meV per GPa.", "The gap stays direct, so the least direct gap has nearly the same slope.", "A slope of under 1 eV in the volume is within the method's error, so even its sign is unsure."]}, "run_times": {"this_property": ["Our DFT code, r²SCAN relaxation in a fixed cell, 6 runs (32 atoms, 72 k-points): from 47 s (3 steps) to 1.8 min (4 steps) on 16 vCPUs (Intel Xeon), summing to 6.9 min.", "Our DFT code, r²SCAN single point with band energies, 3 runs (32 atoms, 18 k-points, bands at 42 k-points): 26 to 52 s each on 16 vCPUs (Intel Xeon), summing to 1.8 min.", "Together these used 2.3 vCPU-hours."]}}